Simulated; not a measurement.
{"material": "amorphous Si₀.₆Sr₀.₄O₁.₆ on GaN", "family": "amorphous insulators on GaN and silicon carbide", "design": {"channel": "GaN", "host": "Si", "guest": "Sr", "share": 0.4, "nitrogen": 0}, "what": "one periodic stack of amorphous Si₀.₆Sr₀.₄O₁.₆ and GaN(0001), with two interfaces", "formula": "Ga120Sr18H18N120O81Si27", "method": "Quenched from the melt with the learned potential PET-MAD, and partly relaxed in r²SCAN with the channel's inner planes held. The barriers use this stack's line-up, HSE06 edges for the channel, and dielectric-dependent PBE0 edges for the vibrating glass. The channel is two mirrored halves, whose backs are capped with hydrogen and face each other across a gap.", "check_against_measurements": {"summary": "Barriers for holes were compared with 18 photoemission values from three groups, mostly of simple oxides on GaN. A change of insulator within one group's values was 0.63 eV off, against 1.03 eV for predicting no change, but among the metal oxides alone it was hardly better than predicting no change. Barriers for electrons failed the same check (1.6 eV off, no better than no change), and oxynitrides, the interface's own dipole and the other properties are unchecked.", "properties": {"barrier for holes": {"bar": "missed, with an error in a change of 0.63 eV, where 0.5 was allowed and predicting no change gives 1.03", "least_change_taken_as_resolved": "0.65 eV"}}, "failed": {"barrier for electrons": "an error in a change of 1.63 eV, against a bar of 0.50 and 1.60 for predicting no change"}}, "known_limit": "Against 12 measured cases on GaN and SiC, ten of this method's conduction edges were within about 0.8 eV, as often high as low. MgO's was about 3 eV too low, and that of an oxide of Al and Ti 1.5 eV too high. So a change in the barrier for electrons between insulators was no better than predicting none.", "caveats": ["By our own rule, a cell is partly crystallised if its cations' strongest Bragg peak is over half a perfect crystal's. Glassy ones have 0.15 to 0.4 of it, and some lie between.", "The hybrid's gaps of these glasses can miss those of real films by about 2 eV either way. Silica's is 9.9 eV against a measured 8.9 (Afanas'ev and Stesmans, 2000), and MgO's barriers on GaN are 2.3 eV for holes and 0.1 for electrons, against a measured 1.2 and 2.8 (Supardan and colleagues, 2019)."], "against_photoemission": "This very pair wasn't compared. In the check's SiO₂ on GaN, the barrier for holes is within 0.1 eV of the median of 2 series of measurements (whose values span 1.2 eV). This design may miss by another amount.", "quench_ps": 13.8, "partly_crystallised": false, "strongest_bragg_peak_of_the_cations": 0.264, "barriers_ev": {"electrons": 2.02, "holes": 2.544}, "r2scan_gap_at_one_k_point_ev": 1.506, "largest_force_left_ev_angstrom": 0.078, "structure_from_learned_potential": {"lattice_angstrom": [[9.567, 5.524, 0.0], [-9.567, 5.524, 0.0], [0.0, 0.0, 49.785]], "sites_fractional": [["Ga", 0.0025, 0.4945, 0.566], ["Ga", 0.1673, 0.8266, 0.5546], ["Ga", 0.0049, 0.9989, 0.5654], ["Ga", 0.1688, 0.3322, 0.5668], ["Ga", 0.3395, 0.6882, 0.5616], ["Ga", 0.3341, 0.1595, 0.5648], ["Ga", 0.4997, 0.5014, 0.5631], ["Ga", 0.6748, 0.8317, 0.5646], ["Ga", 0.4816, 0.9771, 0.5629], ["Ga", 0.6594, 0.3288, 0.5676], ["Ga", 0.8329, 0.6584, 0.5622], ["Ga", 0.8211, 0.1592, 0.5666], ["N", 0.1634, 0.6588, 0.5484], ["N", 0.3304, 0.9956, 0.5481], ["N", 0.1709, 0.1674, 0.5515], ["N", 0.3325, 0.5083, 0.5528], ["N", 0.5145, 0.8341, 0.5487], ["N", 0.4968, 0.3326, 0.5515], ["N", 0.669, 0.6641, 0.5498], ["N", 0.8374, 0.9994, 0.5519], ["N", 0.6517, 0.1568, 0.5526], ["N", 0.8327, 0.4906, 0.5517], ["N", 0.9989, 0.8282, 0.5504], ["N", 0.9967, 0.3249, 0.5527], ["Ga", 0.1655, 0.6629, 0.5097], ["Ga", 0.3353, 0.0023, 0.5097], ["Ga", 0.1675, 0.1673, 0.5125], ["Ga", 0.3326, 0.5001, 0.5124], ["Ga", 0.5028, 0.834, 0.5105], ["Ga", 0.5004, 0.3332, 0.5123], ["Ga", 0.6664, 0.6667, 0.5113], ["Ga", 0.8337, 0.0006, 0.5126], ["Ga", 0.6653, 0.1661, 0.5129], ["Ga", 0.8331, 0.4974, 0.5124], ["Ga", 0.9977, 0.8334, 0.5107], ["Ga", 0.9995, 0.3314, 0.5131], ["N", 0.0, 0.5, 0.4985], ["N", 0.1667, 0.8333, 0.4985], ["N", 0.0, 0.0, 0.4985], ["N", 0.1667, 0.3333, 0.4985], ["N", 0.3333, 0.6667, 0.4985], ["N", 0.3333, 0.1667, 0.4985], ["N", 0.5, 0.5, 0.4985], ["N", 0.6667, 0.8333, 0.4985], ["N", 0.5, 0.0, 0.4985], ["N", 0.6667, 0.3333, 0.4985], ["N", 0.8333, 0.6667, 0.4985], ["N", 0.8333, 0.1667, 0.4985], ["Ga", 0.0, 0.5, 0.4592], ["Ga", 0.1667, 0.8333, 0.4592], ["Ga", 0.0, 0.0, 0.4592], ["Ga", 0.1667, 0.3333, 0.4592], ["Ga", 0.3333, 0.6667, 0.4592], ["Ga", 0.3333, 0.1667, 0.4592], ["Ga", 0.5, 0.5, 0.4592], ["Ga", 0.6667, 0.8333, 0.4592], ["Ga", 0.5, 0.0, 0.4592], ["Ga", 0.6667, 0.3333, 0.4592], ["Ga", 0.8333, 0.6667, 0.4592], ["Ga", 0.8333, 0.1667, 0.4592], ["N", 0.1667, 0.6667, 0.4464], ["N", 0.3333, 1.0, 0.4464], ["N", 0.1667, 0.1667, 0.4464], ["N", 0.3333, 0.5, 0.4464], ["N", 0.5, 0.8333, 0.4464], ["N", 0.5, 0.3333, 0.4464], ["N", 0.6667, 0.6667, 0.4464], ["N", 0.8333, 1.0, 0.4464], ["N", 0.6667, 0.1667, 0.4464], ["N", 0.8333, 0.5, 0.4464], ["N", 0.0, 0.8333, 0.4464], ["N", 1.0, 0.3333, 0.4464], ["Ga", 0.1667, 0.6667, 0.4071], ["Ga", 0.3333, 1.0, 0.4071], ["Ga", 0.1667, 0.1667, 0.4071], ["Ga", 0.3333, 0.5, 0.4071], ["Ga", 0.5, 0.8333, 0.4071], ["Ga", 0.5, 0.3333, 0.4071], ["Ga", 0.6667, 0.6667, 0.4071], ["Ga", 0.8333, 1.0, 0.4071], ["Ga", 0.6667, 0.1667, 0.4071], ["Ga", 0.8333, 0.5, 0.4071], ["Ga", 0.0, 0.8333, 0.4071], ["Ga", 1.0, 0.3333, 0.4071], ["N", 0.0, 0.5, 0.3942], ["N", 0.1667, 0.8333, 0.3942], ["N", 0.0, 0.0, 0.3942], ["N", 0.1667, 0.3333, 0.3942], ["N", 0.3333, 0.6667, 0.3942], ["N", 0.3333, 0.1667, 0.3942], ["N", 0.5, 0.5, 0.3942], ["N", 0.6667, 0.8333, 0.3942], ["N", 0.5, 0.0, 0.3942], ["N", 0.6667, 0.3333, 0.3942], ["N", 0.8333, 0.6667, 0.3942], ["N", 0.8333, 0.1667, 0.3942], ["Ga", 0.0, 0.5, 0.3549], ["Ga", 0.1667, 0.8333, 0.3549], ["Ga", 0.0, 0.0, 0.3549], ["Ga", 0.1667, 0.3333, 0.3549], ["Ga", 0.3333, 0.6667, 0.3549], ["Ga", 0.3333, 0.1667, 0.3549], ["Ga", 0.5, 0.5, 0.3549], ["Ga", 0.6667, 0.8333, 0.3549], ["Ga", 0.5, 0.0, 0.3549], ["Ga", 0.6667, 0.3333, 0.3549], ["Ga", 0.8333, 0.6667, 0.3549], ["Ga", 0.8333, 0.1667, 0.3549], ["N", 0.1667, 0.6667, 0.342], ["N", 0.3333, 1.0, 0.342], ["N", 0.1667, 0.1667, 0.342], ["N", 0.3333, 0.5, 0.342], ["N", 0.5, 0.8333, 0.342], ["N", 0.5, 0.3333, 0.342], ["N", 0.6667, 0.6667, 0.342], ["N", 0.8333, 1.0, 0.342], ["N", 0.6667, 0.1667, 0.342], ["N", 0.8333, 0.5, 0.342], ["N", 0.0, 0.8333, 0.342], ["N", 1.0, 0.3333, 0.342], ["H", 0.3333, 1.0, 0.3216], ["H", 0.1667, 0.1667, 0.3216], ["H", 0.3333, 0.5, 0.3216], ["H", 0.5, 0.8333, 0.3216], ["H", 0.6667, 0.6667, 0.3216], ["H", 0.6667, 0.1667, 0.3216], ["H", 0.8333, 0.5, 0.3216], ["H", 0.0, 0.8333, 0.3216], ["H", 1.0, 0.3333, 0.3216], ["Ga", 0.002, 0.5033, 0.0004], ["Ga", 0.1693, 0.83, 0.0006], ["Ga", 0.0047, 0.0093, 0.9956], ["Ga", 0.1643, 0.3336, 0.9995], ["Ga", 0.3347, 0.6651, 0.0018], ["Ga", 0.3308, 0.1607, 0.9985], ["Ga", 0.5001, 0.5006, 0.0019], ["Ga", 0.6707, 0.8349, 0.0015], ["Ga", 0.5022, 0.0016, 0.0025], ["Ga", 0.6664, 0.3356, 0.0014], ["Ga", 0.8348, 0.6672, 0.0003], ["Ga", 0.8288, 0.1656, 0.0001], ["N", 0.1691, 0.6678, 0.0146], ["N", 0.3333, 0.9972, 0.0135], ["N", 0.1694, 0.1681, 0.0121], ["N", 0.3318, 0.4976, 0.0136], ["N", 0.5026, 0.8347, 0.0129], ["N", 0.4955, 0.3297, 0.0123], ["N", 0.6682, 0.6672, 0.0146], ["N", 0.8376, 0.003, 0.0123], ["N", 0.6652, 0.1678, 0.0146], ["N", 0.8341, 0.5014, 0.0131], ["N", 0.0044, 0.839, 0.0103], ["N", 0.9958, 0.3328, 0.0124], ["Ga", 0.1668, 0.667, 0.0529], ["Ga", 0.3331, 0.9999, 0.0524], ["Ga", 0.1668, 0.1665, 0.0512], ["Ga", 0.3326, 0.499, 0.0524], ["Ga", 0.5005, 0.8334, 0.0524], ["Ga", 0.4987, 0.3321, 0.0519], ["Ga", 0.6671, 0.6667, 0.0528], ["Ga", 0.8351, 0.0009, 0.0516], ["Ga", 0.6671, 0.167, 0.0529], ["Ga", 0.8337, 0.5004, 0.0522], ["Ga", 0.0008, 0.8352, 0.051], ["Ga", 0.9995, 0.3333, 0.0518], ["N", 0.0, 0.5, 0.065], ["N", 0.1667, 0.8333, 0.065], ["N", 0.0, 0.0, 0.065], ["N", 0.1667, 0.3333, 0.065], ["N", 0.3333, 0.6667, 0.065], ["N", 0.3333, 0.1667, 0.065], ["N", 0.5, 0.5, 0.065], ["N", 0.6667, 0.8333, 0.065], ["N", 0.5, 0.0, 0.065], ["N", 0.6667, 0.3333, 0.065], ["N", 0.8333, 0.6667, 0.065], ["N", 0.8333, 0.1667, 0.065], ["Ga", 0.0, 0.5, 0.1043], ["Ga", 0.1667, 0.8333, 0.1043], ["Ga", 0.0, 0.0, 0.1043], ["Ga", 0.1667, 0.3333, 0.1043], ["Ga", 0.3333, 0.6667, 0.1043], ["Ga", 0.3333, 0.1667, 0.1043], ["Ga", 0.5, 0.5, 0.1043], ["Ga", 0.6667, 0.8333, 0.1043], ["Ga", 0.5, 0.0, 0.1043], ["Ga", 0.6667, 0.3333, 0.1043], ["Ga", 0.8333, 0.6667, 0.1043], ["Ga", 0.8333, 0.1667, 0.1043], ["N", 0.1667, 0.6667, 0.1172], ["N", 0.3333, 1.0, 0.1172], ["N", 0.1667, 0.1667, 0.1172], ["N", 0.3333, 0.5, 0.1172], ["N", 0.5, 0.8333, 0.1172], ["N", 0.5, 0.3333, 0.1172], ["N", 0.6667, 0.6667, 0.1172], ["N", 0.8333, 1.0, 0.1172], ["N", 0.6667, 0.1667, 0.1172], ["N", 0.8333, 0.5, 0.1172], ["N", 0.0, 0.8333, 0.1172], ["N", 1.0, 0.3333, 0.1172], ["Ga", 0.1667, 0.6667, 0.1565], ["Ga", 0.3333, 1.0, 0.1565], ["Ga", 0.1667, 0.1667, 0.1565], ["Ga", 0.3333, 0.5, 0.1565], ["Ga", 0.5, 0.8333, 0.1565], ["Ga", 0.5, 0.3333, 0.1565], ["Ga", 0.6667, 0.6667, 0.1565], ["Ga", 0.8333, 1.0, 0.1565], ["Ga", 0.6667, 0.1667, 0.1565], ["Ga", 0.8333, 0.5, 0.1565], ["Ga", 0.0, 0.8333, 0.1565], ["Ga", 1.0, 0.3333, 0.1565], ["N", 0.0, 0.5, 0.1694], ["N", 0.1667, 0.8333, 0.1694], ["N", 0.0, 0.0, 0.1694], ["N", 0.1667, 0.3333, 0.1694], ["N", 0.3333, 0.6667, 0.1694], ["N", 0.3333, 0.1667, 0.1694], ["N", 0.5, 0.5, 0.1694], ["N", 0.6667, 0.8333, 0.1694], ["N", 0.5, 0.0, 0.1694], ["N", 0.6667, 0.3333, 0.1694], ["N", 0.8333, 0.6667, 0.1694], ["N", 0.8333, 0.1667, 0.1694], ["Ga", 0.0, 0.5, 0.2087], ["Ga", 0.1667, 0.8333, 0.2087], ["Ga", 0.0, 0.0, 0.2087], ["Ga", 0.1667, 0.3333, 0.2087], ["Ga", 0.3333, 0.6667, 0.2087], ["Ga", 0.3333, 0.1667, 0.2087], ["Ga", 0.5, 0.5, 0.2087], ["Ga", 0.6667, 0.8333, 0.2087], ["Ga", 0.5, 0.0, 0.2087], ["Ga", 0.6667, 0.3333, 0.2087], ["Ga", 0.8333, 0.6667, 0.2087], ["Ga", 0.8333, 0.1667, 0.2087], ["N", 0.1667, 0.6667, 0.2215], ["N", 0.3333, 1.0, 0.2215], ["N", 0.1667, 0.1667, 0.2215], ["N", 0.3333, 0.5, 0.2215], ["N", 0.5, 0.8333, 0.2215], ["N", 0.5, 0.3333, 0.2215], ["N", 0.6667, 0.6667, 0.2215], ["N", 0.8333, 1.0, 0.2215], ["N", 0.6667, 0.1667, 0.2215], ["N", 0.8333, 0.5, 0.2215], ["N", 0.0, 0.8333, 0.2215], ["N", 1.0, 0.3333, 0.2215], ["H", 0.3333, 1.0, 0.242], ["H", 0.1667, 0.1667, 0.242], ["H", 0.3333, 0.5, 0.242], ["H", 0.5, 0.8333, 0.242], ["H", 0.6667, 0.6667, 0.242], ["H", 0.6667, 0.1667, 0.242], ["H", 0.8333, 0.5, 0.242], ["H", 0.0, 0.8333, 0.242], ["H", 1.0, 0.3333, 0.242], ["Sr", 0.8532, 0.4862, 0.6296], ["O", 0.9084, 0.5085, 0.7418], ["O", 0.1833, 0.6072, 0.921], ["O", 0.3624, 0.885, 0.8213], ["Sr", 0.8663, 0.1014, 0.7373], ["O", 0.0788, 0.2827, 0.8128], ["O", 0.0882, 0.5874, 0.7824], ["O", 0.3063, 0.0971, 0.963], ["O", 0.7988, 0.8492, 0.8853], ["O", 0.6634, 0.183, 0.9203], ["Sr", 0.0156, 0.3911, 0.8979], ["Si", 0.6762, 0.6582, 0.6102], ["O", 0.5064, 0.8525, 0.8987], ["O", 0.5279, 0.0807, 0.8767], ["Si", 0.1826, 0.6515, 0.951], ["O", 0.6478, 0.6703, 0.9233], ["Si", 0.1297, 0.6638, 0.6732], ["O", 0.8126, 0.6533, 0.5993], ["Si", 0.7652, 0.9236, 0.6852], ["O", 0.4997, 0.0288, 0.9625], ["O", 0.6885, 0.6315, 0.6429], ["O", 0.1991, 0.1284, 0.8018], ["O", 0.9288, 0.9982, 0.806], ["Si", 0.0731, 0.0751, 0.6809], ["O", 0.6312, 0.7927, 0.6711], ["Si", 0.6492, 0.2283, 0.8888], ["O", 0.1912, 0.5647, 0.666], ["O", 0.8004, 0.8836, 0.7138], ["O", 0.6862, 0.58, 0.7443], ["O", 0.6572, 0.3116, 0.965], ["Si", 0.5526, 0.4927, 0.7234], ["O", 0.1121, 0.9486, 0.6842], ["Si", 0.7201, 0.6099, 0.7763], ["O", 0.9974, 0.5723, 0.6947], ["Sr", 0.7451, 0.9721, 0.923], ["Si", 0.6131, 0.3721, 0.8134], ["O", 0.08, 0.1384, 0.7102], ["O", 0.059, 0.7044, 0.6497], ["O", 0.3457, 0.0716, 0.7079], ["Si", 0.4872, 0.1746, 0.7254], ["O", 0.6743, 0.7987, 0.6017], ["O", 0.5238, 0.5269, 0.6006], ["O", 0.9116, 0.9888, 0.6673], ["Si", 0.6688, 0.6691, 0.9557], ["O", 0.7402, 0.7615, 0.7828], ["O", 0.361, 0.827, 0.5902], ["Sr", 0.3506, 0.4968, 0.9299], ["O", 0.7974, 0.3072, 0.8748], ["O", 0.7101, 0.3113, 0.8051], ["O", 0.1965, 0.3391, 0.6035], ["Si", 0.2715, 0.9652, 0.6822], ["O", 0.4125, 0.4898, 0.7316], ["Si", 0.423, 0.9317, 0.8922], ["O", 0.3159, 0.6518, 0.9654], ["O", 0.4576, 0.2404, 0.821], ["Sr", 0.9336, 0.8544, 0.8458], ["O", 0.8065, 0.6663, 0.9642], ["Sr", 0.1828, 0.0391, 0.7475], ["Sr", 0.2698, 0.5742, 0.6211], ["Si", 0.5836, 0.6271, 0.6667], ["O", 0.6837, 0.4696, 0.8405], ["O", 0.764, 0.1361, 0.9649], ["O", 0.6521, 0.3329, 0.6039], ["O", 0.1416, 0.4431, 0.8556], ["Sr", 0.4514, 0.7289, 0.8464], ["O", 0.6802, 0.8494, 0.8268], ["Si", 0.9952, 0.6322, 0.765], ["O", 0.0254, 0.988, 0.6009], ["O", 0.0681, 0.1785, 0.765], ["O", 0.5286, 0.3358, 0.7198], ["O", 0.6121, 0.1523, 0.7143], ["Si", 0.9797, 0.4617, 0.7184], ["O", 0.6274, 0.5753, 0.6948], ["Si", 0.0845, 0.2011, 0.9413], ["O", 0.0146, 0.0554, 0.96], ["Sr", 0.9582, 0.4909, 0.8255], ["O", 0.5965, 0.479, 0.7929], ["O", 0.2151, 0.257, 0.9213], ["O", 0.4416, 0.1268, 0.7557], ["Sr", 0.2407, 0.4845, 0.7686], ["O", 0.0817, 0.7528, 0.838], ["O", 0.2406, 0.8082, 0.6897], ["Si", 0.6501, 0.4776, 0.8717], ["O", 0.5235, 0.5327, 0.9654], ["Si", 0.7109, 0.6913, 0.8933], ["O", 0.2224, 0.8256, 0.9613], ["O", 0.3563, 0.1179, 0.5992], ["Si", 0.7286, 0.1988, 0.6903], ["O", 0.2395, 0.0227, 0.8451], ["O", 0.6731, 0.8135, 0.9648], ["O", 0.1156, 0.4597, 0.7277], ["Si", 0.3393, 0.9857, 0.9496], ["O", 0.794, 0.6045, 0.8859], ["O", 0.7853, 0.1382, 0.6023], ["Sr", 0.2388, 0.4053, 0.693], ["O", 0.7119, 0.2598, 0.663], ["O", 0.1689, 0.1958, 0.66], ["Si", 0.7534, 0.9003, 0.7983], ["Si", 0.2096, 0.3882, 0.834], ["O", 0.2617, 0.2785, 0.8455], ["O", 0.2954, 0.8417, 0.8712], ["Si", 0.0618, 0.1477, 0.7961], ["Sr", 0.5452, 0.0642, 0.7931], ["O", 0.8639, 0.6122, 0.7852], ["Sr", 0.5713, 0.1108, 0.6238], ["O", 0.7371, 0.055, 0.6876], ["O", 0.0328, 0.5603, 0.9655], ["O", 0.5696, 0.5717, 0.8758], ["Sr", 0.3794, 0.3053, 0.6269], ["O", 0.1483, 0.3352, 0.9634], ["O", 0.5819, 0.3339, 0.8881], ["O", 0.7179, 0.9942, 0.7791], ["O", 0.8717, 0.3023, 0.7076], ["O", 0.0507, 0.7815, 0.7503], ["Si", 0.2439, 0.8706, 0.8418], ["Si", 0.2942, 0.1701, 0.8294], ["Sr", 0.1653, 0.8994, 0.6182], ["O", 0.4259, 0.5224, 0.6589], ["O", 0.9549, 0.19, 0.9239], ["O", 0.3279, 0.5137, 0.8167], ["O", 0.3546, 0.9721, 0.9181], ["Sr", 0.8954, 0.7228, 0.7095], ["Si", 0.655, 0.1782, 0.9527], ["O", 0.3475, 0.0248, 0.6544], ["Sr", 0.978, 0.1418, 0.6236], ["O", 0.0469, 0.529, 0.6012]]}, "structure_after_r2scan": {"lattice_angstrom": [[9.567, 5.524, 0.0], [-9.567, 5.524, 0.0], [0.0, 0.0, 49.785]], "sites_fractional": [["Ga", 0.9951, 0.4911, 0.565], ["Ga", 0.1811, 0.8219, 0.5613], ["Ga", 0.0048, 0.0005, 0.5656], ["Ga", 0.1669, 0.3337, 0.5664], ["Ga", 0.3301, 0.6815, 0.5614], ["Ga", 0.3332, 0.1608, 0.5649], ["Ga", 0.5002, 0.5024, 0.5629], ["Ga", 0.6726, 0.8329, 0.5649], ["Ga", 0.4976, 0.997, 0.5573], ["Ga", 0.6614, 0.3348, 0.5663], ["Ga", 0.8355, 0.6642, 0.563], ["Ga", 0.8213, 0.1591, 0.5657], ["N", 0.1566, 0.6515, 0.5475], ["N", 0.3321, 0.9969, 0.5486], ["N", 0.1702, 0.169, 0.5516], ["N", 0.3331, 0.5082, 0.5526], ["N", 0.5076, 0.8345, 0.5502], ["N", 0.4956, 0.3331, 0.5512], ["N", 0.6694, 0.667, 0.5501], ["N", 0.8352, 0.9977, 0.5516], ["N", 0.6617, 0.1685, 0.5504], ["N", 0.8307, 0.4957, 0.5513], ["N", 0.0094, 0.8311, 0.5527], ["N", 0.9948, 0.3238, 0.5522], ["Ga", 0.1643, 0.664, 0.5098], ["Ga", 0.3322, 0.0007, 0.5101], ["Ga", 0.1672, 0.1675, 0.5126], ["Ga", 0.3324, 0.5, 0.5123], ["Ga", 0.5019, 0.8324, 0.5106], ["Ga", 0.4998, 0.333, 0.5122], ["Ga", 0.6671, 0.6668, 0.5114], ["Ga", 0.834, 0.0002, 0.5125], ["Ga", 0.6682, 0.1693, 0.5113], ["Ga", 0.8333, 0.4991, 0.5122], ["Ga", 0.0012, 0.8335, 0.5124], ["Ga", 0.9997, 0.3321, 0.5128], ["N", 0.0, 0.5, 0.4985], ["N", 0.1667, 0.8333, 0.4985], ["N", 0.0, 0.0, 0.4985], ["N", 0.1667, 0.3333, 0.4985], ["N", 0.3333, 0.6667, 0.4985], ["N", 0.3333, 0.1667, 0.4985], ["N", 0.5, 0.5, 0.4985], ["N", 0.6667, 0.8333, 0.4985], ["N", 0.5, 0.0, 0.4985], ["N", 0.6667, 0.3333, 0.4985], ["N", 0.8333, 0.6667, 0.4985], ["N", 0.8333, 0.1667, 0.4985], ["Ga", 0.0, 0.5, 0.4592], ["Ga", 0.1667, 0.8333, 0.4592], ["Ga", 0.0, 0.0, 0.4592], ["Ga", 0.1667, 0.3333, 0.4592], ["Ga", 0.3333, 0.6667, 0.4592], ["Ga", 0.3333, 0.1667, 0.4592], ["Ga", 0.5, 0.5, 0.4592], ["Ga", 0.6667, 0.8333, 0.4592], ["Ga", 0.5, 0.0, 0.4592], ["Ga", 0.6667, 0.3333, 0.4592], ["Ga", 0.8333, 0.6667, 0.4592], ["Ga", 0.8333, 0.1667, 0.4592], ["N", 0.1667, 0.6667, 0.4464], ["N", 0.3333, 1.0, 0.4464], ["N", 0.1667, 0.1667, 0.4464], ["N", 0.3333, 0.5, 0.4464], ["N", 0.5, 0.8333, 0.4464], ["N", 0.5, 0.3333, 0.4464], ["N", 0.6667, 0.6667, 0.4464], ["N", 0.8333, 1.0, 0.4464], ["N", 0.6667, 0.1667, 0.4464], ["N", 0.8333, 0.5, 0.4464], ["N", 0.0, 0.8333, 0.4464], ["N", 1.0, 0.3333, 0.4464], ["Ga", 0.1667, 0.6667, 0.4071], ["Ga", 0.3333, 1.0, 0.4071], ["Ga", 0.1667, 0.1667, 0.4071], ["Ga", 0.3333, 0.5, 0.4071], ["Ga", 0.5, 0.8333, 0.4071], ["Ga", 0.5, 0.3333, 0.4071], ["Ga", 0.6667, 0.6667, 0.4071], ["Ga", 0.8333, 1.0, 0.4071], ["Ga", 0.6667, 0.1667, 0.4071], ["Ga", 0.8333, 0.5, 0.4071], ["Ga", 0.0, 0.8333, 0.4071], ["Ga", 1.0, 0.3333, 0.4071], ["N", 0.0, 0.5, 0.3942], ["N", 0.1667, 0.8333, 0.3942], ["N", 0.0, 0.0, 0.3942], ["N", 0.1667, 0.3333, 0.3942], ["N", 0.3333, 0.6667, 0.3942], ["N", 0.3333, 0.1667, 0.3942], ["N", 0.5, 0.5, 0.3942], ["N", 0.6667, 0.8333, 0.3942], ["N", 0.5, 0.0, 0.3942], ["N", 0.6667, 0.3333, 0.3942], ["N", 0.8333, 0.6667, 0.3942], ["N", 0.8333, 0.1667, 0.3942], ["Ga", 0.0, 0.5, 0.3549], ["Ga", 0.1667, 0.8333, 0.3549], ["Ga", 0.0, 0.0, 0.3549], ["Ga", 0.1667, 0.3333, 0.3549], ["Ga", 0.3333, 0.6667, 0.3549], ["Ga", 0.3333, 0.1667, 0.3549], ["Ga", 0.5, 0.5, 0.3549], ["Ga", 0.6667, 0.8333, 0.3549], ["Ga", 0.5, 0.0, 0.3549], ["Ga", 0.6667, 0.3333, 0.3549], ["Ga", 0.8333, 0.6667, 0.3549], ["Ga", 0.8333, 0.1667, 0.3549], ["N", 0.1667, 0.6667, 0.342], ["N", 0.3333, 1.0, 0.342], ["N", 0.1667, 0.1667, 0.342], ["N", 0.3333, 0.5, 0.342], ["N", 0.5, 0.8333, 0.342], ["N", 0.5, 0.3333, 0.342], ["N", 0.6667, 0.6667, 0.342], ["N", 0.8333, 1.0, 0.342], ["N", 0.6667, 0.1667, 0.342], ["N", 0.8333, 0.5, 0.342], ["N", 0.0, 0.8333, 0.342], ["N", 1.0, 0.3333, 0.342], ["H", 0.3333, 1.0, 0.3216], ["H", 0.1667, 0.1667, 0.3216], ["H", 0.3333, 0.5, 0.3216], ["H", 0.5, 0.8333, 0.3216], ["H", 0.6667, 0.6667, 0.3216], ["H", 0.6667, 0.1667, 0.3216], ["H", 0.8333, 0.5, 0.3216], ["H", 0.0, 0.8333, 0.3216], ["H", 1.0, 0.3333, 0.3216], ["Ga", 0.0028, 0.5052, 0.9996], ["Ga", 0.1702, 0.8323, 0.0008], ["Ga", 0.0045, 0.0108, 0.9956], ["Ga", 0.1642, 0.3347, 0.9989], ["Ga", 0.3352, 0.6662, 0.0015], ["Ga", 0.3306, 0.1623, 0.9991], ["Ga", 0.5009, 0.5025, 0.0011], ["Ga", 0.6709, 0.8369, 0.0016], ["Ga", 0.5026, 0.0034, 0.0026], ["Ga", 0.6668, 0.3378, 0.0013], ["Ga", 0.8353, 0.6695, 1.0], ["Ga", 0.8296, 0.1677, 0.9996], ["N", 0.1694, 0.6691, 0.0142], ["N", 0.3342, 0.9987, 0.0136], ["N", 0.1689, 0.1696, 0.012], ["N", 0.3324, 0.4986, 0.0131], ["N", 0.5025, 0.8363, 0.0128], ["N", 0.4961, 0.332, 0.0122], ["N", 0.6686, 0.6687, 0.0143], ["N", 0.8379, 0.0052, 0.0122], ["N", 0.6659, 0.1695, 0.0142], ["N", 0.8355, 0.5037, 0.0127], ["N", 0.005, 0.8407, 0.0102], ["N", 0.9966, 0.3349, 0.012], ["Ga", 0.1667, 0.6669, 0.0527], ["Ga", 0.3332, 1.0, 0.0526], ["Ga", 0.1666, 0.1669, 0.0513], ["Ga", 0.3327, 0.4989, 0.0522], ["Ga", 0.5004, 0.8335, 0.0525], ["Ga", 0.4988, 0.3327, 0.0519], ["Ga", 0.667, 0.6667, 0.0527], ["Ga", 0.8351, 0.0014, 0.0516], ["Ga", 0.6673, 0.1673, 0.0529], ["Ga", 0.8341, 0.5009, 0.052], ["Ga", 0.0006, 0.8354, 0.0511], ["Ga", 0.9995, 0.3336, 0.0516], ["N", 0.0, 0.5, 0.065], ["N", 0.1667, 0.8333, 0.065], ["N", 0.0, 0.0, 0.065], ["N", 0.1667, 0.3333, 0.065], ["N", 0.3333, 0.6667, 0.065], ["N", 0.3333, 0.1667, 0.065], ["N", 0.5, 0.5, 0.065], ["N", 0.6667, 0.8333, 0.065], ["N", 0.5, 0.0, 0.065], ["N", 0.6667, 0.3333, 0.065], ["N", 0.8333, 0.6667, 0.065], ["N", 0.8333, 0.1667, 0.065], ["Ga", 0.0, 0.5, 0.1043], ["Ga", 0.1667, 0.8333, 0.1043], ["Ga", 0.0, 0.0, 0.1043], ["Ga", 0.1667, 0.3333, 0.1043], ["Ga", 0.3333, 0.6667, 0.1043], ["Ga", 0.3333, 0.1667, 0.1043], ["Ga", 0.5, 0.5, 0.1043], ["Ga", 0.6667, 0.8333, 0.1043], ["Ga", 0.5, 0.0, 0.1043], ["Ga", 0.6667, 0.3333, 0.1043], ["Ga", 0.8333, 0.6667, 0.1043], ["Ga", 0.8333, 0.1667, 0.1043], ["N", 0.1667, 0.6667, 0.1172], ["N", 0.3333, 1.0, 0.1172], ["N", 0.1667, 0.1667, 0.1172], ["N", 0.3333, 0.5, 0.1172], ["N", 0.5, 0.8333, 0.1172], ["N", 0.5, 0.3333, 0.1172], ["N", 0.6667, 0.6667, 0.1172], ["N", 0.8333, 1.0, 0.1172], ["N", 0.6667, 0.1667, 0.1172], ["N", 0.8333, 0.5, 0.1172], ["N", 0.0, 0.8333, 0.1172], ["N", 1.0, 0.3333, 0.1172], ["Ga", 0.1667, 0.6667, 0.1565], ["Ga", 0.3333, 1.0, 0.1565], ["Ga", 0.1667, 0.1667, 0.1565], ["Ga", 0.3333, 0.5, 0.1565], ["Ga", 0.5, 0.8333, 0.1565], ["Ga", 0.5, 0.3333, 0.1565], ["Ga", 0.6667, 0.6667, 0.1565], ["Ga", 0.8333, 1.0, 0.1565], ["Ga", 0.6667, 0.1667, 0.1565], ["Ga", 0.8333, 0.5, 0.1565], ["Ga", 0.0, 0.8333, 0.1565], ["Ga", 1.0, 0.3333, 0.1565], ["N", 0.0, 0.5, 0.1694], ["N", 0.1667, 0.8333, 0.1694], ["N", 0.0, 0.0, 0.1694], ["N", 0.1667, 0.3333, 0.1694], ["N", 0.3333, 0.6667, 0.1694], ["N", 0.3333, 0.1667, 0.1694], ["N", 0.5, 0.5, 0.1694], ["N", 0.6667, 0.8333, 0.1694], ["N", 0.5, 0.0, 0.1694], ["N", 0.6667, 0.3333, 0.1694], ["N", 0.8333, 0.6667, 0.1694], ["N", 0.8333, 0.1667, 0.1694], ["Ga", 0.0, 0.5, 0.2087], ["Ga", 0.1667, 0.8333, 0.2087], ["Ga", 0.0, 0.0, 0.2087], ["Ga", 0.1667, 0.3333, 0.2087], ["Ga", 0.3333, 0.6667, 0.2087], ["Ga", 0.3333, 0.1667, 0.2087], ["Ga", 0.5, 0.5, 0.2087], ["Ga", 0.6667, 0.8333, 0.2087], ["Ga", 0.5, 0.0, 0.2087], ["Ga", 0.6667, 0.3333, 0.2087], ["Ga", 0.8333, 0.6667, 0.2087], ["Ga", 0.8333, 0.1667, 0.2087], ["N", 0.1667, 0.6667, 0.2215], ["N", 0.3333, 1.0, 0.2215], ["N", 0.1667, 0.1667, 0.2215], ["N", 0.3333, 0.5, 0.2215], ["N", 0.5, 0.8333, 0.2215], ["N", 0.5, 0.3333, 0.2215], ["N", 0.6667, 0.6667, 0.2215], ["N", 0.8333, 1.0, 0.2215], ["N", 0.6667, 0.1667, 0.2215], ["N", 0.8333, 0.5, 0.2215], ["N", 0.0, 0.8333, 0.2215], ["N", 1.0, 0.3333, 0.2215], ["H", 0.3333, 1.0, 0.242], ["H", 0.1667, 0.1667, 0.242], ["H", 0.3333, 0.5, 0.242], ["H", 0.5, 0.8333, 0.242], ["H", 0.6667, 0.6667, 0.242], ["H", 0.6667, 0.1667, 0.242], ["H", 0.8333, 0.5, 0.242], ["H", 0.0, 0.8333, 0.242], ["H", 1.0, 0.3333, 0.242], ["Sr", 0.8373, 0.4893, 0.6303], ["O", 0.8889, 0.5166, 0.7427], ["O", 0.1893, 0.6166, 0.9202], ["O", 0.331, 0.8818, 0.8209], ["Sr", 0.8622, 0.1188, 0.7364], ["O", 0.0452, 0.2744, 0.8169], ["O", 0.0588, 0.5811, 0.7847], ["O", 0.3041, 0.0978, 0.9638], ["O", 0.7768, 0.8538, 0.8812], ["O", 0.6651, 0.1935, 0.92], ["Sr", 0.9941, 0.4005, 0.9021], ["Si", 0.6679, 0.6588, 0.6109], ["O", 0.5079, 0.8682, 0.898], ["O", 0.5193, 0.0943, 0.8767], ["Si", 0.1873, 0.6557, 0.9506], ["O", 0.6569, 0.687, 0.9229], ["Si", 0.1211, 0.6696, 0.675], ["O", 0.808, 0.6594, 0.6002], ["Si", 0.7512, 0.9296, 0.6861], ["O", 0.5014, 0.0342, 0.962], ["O", 0.6774, 0.6341, 0.6439], ["O", 0.1561, 0.1119, 0.8059], ["O", 0.8881, 0.9956, 0.8075], ["Si", 0.0592, 0.0798, 0.6815], ["O", 0.6199, 0.7966, 0.6717], ["Si", 0.64, 0.2403, 0.8893], ["O", 0.1826, 0.5688, 0.6697], ["O", 0.7887, 0.8917, 0.7146], ["O", 0.6679, 0.592, 0.7463], ["O", 0.6575, 0.3176, 0.9648], ["Si", 0.5369, 0.5002, 0.7251], ["O", 0.0963, 0.9512, 0.6828], ["Si", 0.6931, 0.6079, 0.7788], ["O", 0.9838, 0.5826, 0.6957], ["Sr", 0.7457, 0.9784, 0.923], ["Si", 0.5803, 0.3605, 0.8138], ["O", 0.0701, 0.1399, 0.7114], ["O", 0.0627, 0.7028, 0.6485], ["O", 0.3235, 0.0795, 0.7096], ["Si", 0.4693, 0.1796, 0.7267], ["O", 0.6616, 0.7962, 0.602], ["O", 0.5219, 0.5231, 0.6005], ["O", 0.8976, 0.9974, 0.6682], ["Si", 0.6709, 0.6759, 0.9553], ["O", 0.7019, 0.7508, 0.789], ["O", 0.2983, 0.7964, 0.59], ["Sr", 0.3475, 0.4894, 0.9292], ["O", 0.7855, 0.3257, 0.8743], ["O", 0.6826, 0.304, 0.8068], ["O", 0.1848, 0.3482, 0.6033], ["Si", 0.2582, 0.973, 0.6836], ["O", 0.3963, 0.4978, 0.7327], ["Si", 0.4207, 0.9437, 0.8922], ["O", 0.3187, 0.653, 0.965], ["O", 0.423, 0.2295, 0.8203], ["Sr", 0.9339, 0.8658, 0.8458], ["O", 0.8081, 0.6715, 0.9637], ["Sr", 0.1695, 0.0436, 0.7512], ["Sr", 0.2293, 0.5795, 0.6219], ["Si", 0.5724, 0.6304, 0.6678], ["O", 0.6407, 0.4581, 0.841], ["O", 0.7681, 0.1459, 0.9639], ["O", 0.6518, 0.3334, 0.6024], ["O", 0.1155, 0.4374, 0.8594], ["Sr", 0.4207, 0.7299, 0.8469], ["O", 0.6146, 0.8837, 0.8207], ["Si", 0.9713, 0.6329, 0.7675], ["O", 0.015, 0.0023, 0.6017], ["O", 0.0491, 0.1837, 0.768], ["O", 0.5124, 0.3427, 0.7221], ["O", 0.588, 0.1564, 0.7128], ["Si", 0.9597, 0.4679, 0.7193], ["O", 0.6154, 0.5811, 0.6964], ["Si", 0.0865, 0.1985, 0.9408], ["O", 0.0096, 0.0537, 0.9598], ["Sr", 0.9288, 0.4806, 0.8289], ["O", 0.5676, 0.4672, 0.7926], ["O", 0.2226, 0.2476, 0.9229], ["O", 0.4282, 0.1276, 0.7569], ["Sr", 0.2186, 0.4892, 0.7702], ["O", 0.0625, 0.7482, 0.8412], ["O", 0.2273, 0.8162, 0.6915], ["Si", 0.6265, 0.4789, 0.8722], ["O", 0.5257, 0.5369, 0.9644], ["Si", 0.6969, 0.6994, 0.8917], ["O", 0.2253, 0.8277, 0.9611], ["O", 0.3446, 0.1231, 0.6001], ["Si", 0.7094, 0.203, 0.6901], ["O", 0.2155, 0.0189, 0.8477], ["O", 0.6733, 0.8185, 0.9648], ["O", 0.0906, 0.4572, 0.7291], ["Si", 0.339, 0.9896, 0.9498], ["O", 0.7778, 0.6128, 0.8826], ["O", 0.7645, 0.1241, 0.6005], ["Sr", 0.2271, 0.4096, 0.6945], ["O", 0.7, 0.2627, 0.662], ["O", 0.1532, 0.2026, 0.6608], ["Si", 0.7179, 0.9046, 0.7967], ["Si", 0.1804, 0.3833, 0.837], ["O", 0.24, 0.2779, 0.8474], ["O", 0.2909, 0.8495, 0.8718], ["Si", 0.0276, 0.1437, 0.7988], ["Sr", 0.531, 0.0517, 0.7951], ["O", 0.8389, 0.6141, 0.787], ["Sr", 0.5577, 0.1158, 0.623], ["O", 0.7216, 0.0604, 0.6883], ["O", 0.0357, 0.5582, 0.9643], ["O", 0.5462, 0.5727, 0.8776], ["Sr", 0.3581, 0.3123, 0.6274], ["O", 0.1456, 0.3345, 0.9627], ["O", 0.5697, 0.3429, 0.8909], ["O", 0.7042, 0.9933, 0.7729], ["O", 0.8495, 0.3114, 0.7077], ["O", 0.0327, 0.7853, 0.7535], ["Si", 0.2239, 0.8694, 0.8435], ["Si", 0.2654, 0.1645, 0.8315], ["Sr", 0.1492, 0.9133, 0.6209], ["O", 0.4151, 0.5236, 0.6603], ["O", 0.962, 0.1913, 0.922], ["O", 0.2933, 0.5084, 0.8187], ["O", 0.352, 0.9814, 0.9182], ["Sr", 0.8797, 0.7301, 0.7125], ["Si", 0.6548, 0.1841, 0.9525], ["O", 0.3389, 0.0331, 0.6562], ["Sr", 0.9627, 0.1529, 0.624], ["O", 0.0134, 0.507, 0.601]]}, "definitions": "The barrier for holes is the channel's valence edge less the insulator's, and that for electrons is the insulator's conduction edge less the channel's. By our own rule, the glass's valence edge passes over one filled level for every 20 anions, which in oxides usually puts it 0.2 to 0.7 eV under the highest, and with nitrogen can put it further. Its conduction edge passes over up to as many empty levels that are spread over fewer than ten atoms.", "run_times": ["r²SCAN and HSE06 on the channel's crystal (4 atoms): 11 s on 16 vCPUs (Intel Xeon).", "melt, quench and vibrations of the glass with PET-MAD, 6 runs (112 atoms): 1,061 to 1,990 s each on 4 vCPUs (AMD EPYC, Intel Xeon).", "r²SCAN relaxation of the glass in the DFT code, 6 runs (112 atoms): 178 to 519 s each on 16 vCPUs (AMD EPYC, Intel Xeon).", "levels of the glass in the DFT code, once with HSE06 and twice with dielectric-dependent PBE0, 6 runs (112 atoms): 252 to 807 s each on 16 vCPUs (AMD EPYC).", "melt and quench of the insulator on the channel with PET-MAD, 10 runs (294 atoms): 1,393 to 2,003 s each on 16 vCPUs (AMD EPYC).", "r²SCAN relaxation of the stack in the DFT code, 10 runs (384 atoms): 543 to 762 s each on 16 vCPUs (AMD EPYC, Intel Xeon)."]}